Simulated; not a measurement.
{"formula": "NaMnAlF6", "space_group": "P-31c", "property": "relaxed structure and formation energy", "method": {"name": "r²SCAN+U (U = 1.7 eV on Mn)", "program": "dft", "known_error": "On oxides and halides with a U in our tests, it missed measured formation enthalpies by 0.03 eV per atom and volumes by 1% on average. Its competing phases and elements may have used any of our builds. Put on one zero, their energies agreed within 0.13 meV per atom in nine of ten, but about one magnetic run in fifty ended in another state."}, "notes": ["A learned potential took the relaxation's first steps, and DFT finished it. No distortion of lower symmetry was looked for, except any that an order of spins or orbitals brings, so the crystal may be unstable against one.", "The hull is built from a list of measured and predicted phases of these elements, in the same method. Most of those were relaxed by a learned potential and then loosely by DFT, which in a few left the potential's cell as it was.", "The energies of the metals with a U, and of O₂, F₂ and Cl₂, each have a shift that is fitted to measured formation enthalpies.", "In our tests on fluorides of Cr and Co, the method favoured the metal's higher valence by about 0.2 eV per metal atom, which bears on the energy above the hull.", "The formation energy is relative to bcc Na, Mn's fitted energy, fcc Al and F₂'s fitted energy.", "Our list of phases has no other structure of this formula, so none was compared.", "In our tests on five chlorides and bromides, the gap in r²SCAN with a U was up to 1.5 eV too narrow. We have tested no fluoride, whose gap may be several eV too narrow.", "r²SCAN+U can choose the wrong magnetic order, or give one to a crystal that really has none."], "caution": "Some of these results are doubtful; see the notes after them.", "structure": {"cell": {"a": 5.234, "c": 8.795}, "sites": [["Na", "2c", "1/3", "2/3", 0.25], ["Mn", "2b", 0, 0, 0], ["Al", "2d", "2/3", "1/3", 0.25], ["F", "12i", 0.0589, 0.3723, 0.6321]], "relaxed_in": "r²SCAN+U (U = 1.7 eV on Mn)", "before_relaxation": {"source": "a calculated one from the Alexandria database", "space_group": "P-31c", "cell": {"a": 5.31, "c": 8.942}, "sites": [["Na", "2c", "1/3", "2/3", 0.25], ["Mn", "2b", 0, 0, 0], ["Al", "2d", "2/3", "1/3", 0.25], ["F", "12i", 0.0607, 0.372, 0.6323]]}}, "values": {"formation_energy_eV_per_atom": -3.385, "energy_above_hull_meV_per_atom": 18, "band_gap_eV": 5.31, "gap_is_direct": true, "least_direct_gap_eV": 5.31, "density_g_per_cm3": 3.48, "volume_Å3_per_atom": 11.59, "magnetic_order": "antiferromagnetic", "kind_of_order_is_decided_in_this_method": false, "net_moment_μB_per_formula_unit": 0.0, "dimensions_of_bonding": 3, "is_polar": false, "nearest_neighbours_Å": {"Al–F": 1.82, "Mn–F": 2.15, "Na–F": 2.22}, "neighbours": {"Na": "6 F at 2.22 Å [NaF₆ octahedron, angles 73 to 100°]", "Mn": "6 F at 2.15 Å [MnF₆ octahedron, angles 86 to 94°]", "Al": "6 F at 1.82 Å [AlF₆ octahedron, angles 85 to 94°]", "F": "1 Al at 1.82 Å, 1 Mn at 2.15 Å and 1 Na at 2.22 Å"}, "shortest_distances_of_other_pairs_Å": {"Na–Al": 3.02, "Na–Mn": 3.74, "Mn–Al": 3.74}, "lowest_mixture_of_other_formulas": [{"formula": "Na5Al3F14", "space_group": "P4/mnc", "share_of_atoms": 0.489, "formation_energy_eV_per_atom": -3.534, "structure_is_from": "the Materials Project"}, {"formula": "MnF2", "space_group": "P4_2/mnm", "share_of_atoms": 0.333, "formation_energy_eV_per_atom": -2.953, "structure_is_from": "the Materials Project"}, {"formula": "AlF3", "space_group": "R-3c", "share_of_atoms": 0.178, "formation_energy_eV_per_atom": -3.886, "structure_is_from": "the Materials Project"}], "energy_above_that_mixture_meV_per_atom": 18}, "notes_on_the_results": {"notes": ["The lowest orders that were compared lie within 1 meV per magnetic atom of each other, so in this method the crystal would order only below about 10 K, if at all, unless other pairs of spins couple more strongly.", "Through its 6 F, Na shares edges with 3 Al, and corners with 6 Mn. Through its 6 F, Mn shares corners with 6 Na and 6 Al. Through its 6 F, Al shares edges with 3 Na, and corners with 6 Mn.", "The magnetic order is undecided, since the lowest states are too close to rank with confidence.", "The gap depends on the order: in r²SCAN+U and on the same k-points, another state, with a net moment of 5.0 μB per formula unit, has a gap that is 0.42 eV narrower.", "Occupations of the d shells' natural orbitals, out of 1 for each spin, with U = 1.7 eV on Mn: Mn, majority 1.00 × 3, 0.99 × 2 and minority 0.06 × 2, 0.02 × 3.", "The band gap is direct, at Γ."]}, "run_times": {"relaxation_and_ground_state": ["The learned potential PET-OMat, first guess at the structure, which DFT may not use (18 atoms): 7 s on 4 vCPUs (AMD EPYC).", "r²SCAN+U single point, 5 runs (18 atoms, spin-polarised): from 13 s (48 k-points, light settings) to 19 s (96 k-points, light settings) on 4 vCPUs (Intel Xeon), summing to 87 s.", "r²SCAN+U single point, 7 runs (spin-polarised): from 4 s (36 atoms, 24 k-points, light settings) to 21 s (72 atoms, 24 k-points, light settings) on 16 vCPUs, summing to 74 s.", "r²SCAN+U relaxation (18 atoms, 48 k-points, spin-polarised, 7 steps): 14 s on 16 vCPUs (Intel Xeon).", "r²SCAN+U single point with band energies, 2 runs (18 atoms, 245 k-points, spin-polarised): 14 s (bands at 4 k-points) and 17 s (bands at 72 k-points) on 16 vCPUs (Intel Xeon).", "Together these used 38 vCPU-minutes."]}}